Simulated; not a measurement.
{"formula": "C15H11Cl2NOS", "space_group": "P-1", "property": "relaxed structure and formation energy", "method": {"name": "r²SCAN+rVV10", "program": "dft", "known_error": "On molecular and organic crystals with hydrogen in our tests, none with a Hubbard U, it put 14 formation energies 0.1 eV per atom below their measured enthalpies, and made volumes 5% too small, on average. Its competing phases and elements may have used any of our builds. Put on one zero, their energies agreed within 0.13 meV per atom in nine of ten, but about one magnetic run in fifty ended in another state."}, "notes": ["The hull is built from a list of measured and predicted phases of these elements, in the same method. Most of those were relaxed by a learned potential and then loosely by DFT, which in a few left the potential's cell as it was.", "The formation energy leaves out zero-point energy, which matters with so much hydrogen.", "The cohesive energy is relative to free atoms, and not to free molecules.", "An organic compound can lie far above the hull and still keep, since its bonds change only over high barriers.", "The groups are judged by their atoms' distances, and leave out bonds to metals.", "A label such as C1 counts that element's sites, in the structure's order.", "The formation energy is relative to graphite, H₂ molecules, O₂ molecules, N₂ molecules, orthorhombic S₈ and Cl₂ molecules.", "Our list of phases has no other structure of this formula, so none was compared.", "In a crystal of molecules, the gap in r²SCAN+rVV10 was typically 35 to 45% narrower than by G₀W₀ in our tests."], "values": {"formation_energy_eV_per_atom": -0.085, "energy_above_hull_meV_per_atom": 249, "cohesive_energy_eV_per_atom": 5.07, "band_gap_eV": 3.57, "gap_is_direct": false, "least_direct_gap_eV": 3.62, "density_g_per_cm3": 1.63, "volume_Å3_per_atom": 10.67, "magnetic_order": "none", "covalent_groups_of_non_metals_per_formula_unit": {"C15H11Cl2NOS": 1}, "dimensions_of_bonding": 0, "is_polar": false, "nearest_neighbours_Å": {"C–H": 1.08, "C–O": 1.22, "C–C": 1.38, "C–N": 1.38, "C–Cl": 1.74, "C–S": 1.8}, "neighbours": {"C1": "1 H at 1.10 Å, 1 N at 1.47 Å, 1 C at 1.50 Å (N–C–C 114°) and 1 S at 1.84 Å", "C2": "2 C at 1.39 Å and 1 N at 1.42 Å", "C3, C4, C6, C8, C9, C11, C13 and C14": "1 H at 1.08 to 1.09 Å and 2 C at 1.38 to 1.39 Å (C–C–C 119 to 121°)", "C5": "3 C (2 at 1.39 and 1 at 1.50 Å)", "C7": "1 O at 1.22 Å, 1 N at 1.38 Å and 1 C at 1.51 Å", "C10 and C15": "2 C at 1.39 Å (121 to 122° apart) and 1 Cl at 1.74 Å", "C12": "2 H at 1.09 Å (108° apart), 1 C at 1.51 Å and 1 S at 1.80 Å (C–C–S 107°)", "H1, H2, H3, H4, H5, H6, H7, H8, H9, H10 and H11": "1 C at 1.08 to 1.10 Å", "O": "1 C at 1.22 Å", "N": "3 C (1 at 1.38, 1 at 1.42 and 1 at 1.47 Å)", "S": "2 C at 1.80 and 1.84 Å (92° apart)", "Cl1 and Cl2": "1 C at 1.74 Å"}, "lowest_mixture_of_other_formulas": [{"formula": "C", "share_of_atoms": 0.452}, {"formula": "NH4Cl", "space_group": "P-43m", "share_of_atoms": 0.194, "formation_energy_eV_per_atom": -0.706, "structure_is_from": "the Materials Project"}, {"formula": "CH4", "space_group": "I-43m", "share_of_atoms": 0.161, "formation_energy_eV_per_atom": -0.258, "structure_is_from": "the Materials Project"}, {"formula": "(H3O)Cl", "space_group": "R3m", "share_of_atoms": 0.161, "formation_energy_eV_per_atom": -0.969, "structure_is_from": "the Materials Project"}, {"formula": "S", "share_of_atoms": 0.032}], "energy_above_that_mixture_meV_per_atom": 249}, "structure": {"cell": {"a": 7.839, "b": 9.226, "c": 9.85, "alpha": 89.14, "beta": 76.49, "gamma": 73.07}, "sites": [["C", "2i", 0.0124, 0.1909, 0.2909], ["C", "2i", 0.0688, 0.709, 0.9308], ["C", "2i", 0.0919, 0.7448, 0.0611], ["C", "2i", 0.1535, 0.5625, 0.87], ["C", "2i", 0.183, 0.7853, 0.6302], ["C", "2i", 0.1947, 0.6342, 0.131], ["C", "2i", 0.205, 0.0798, 0.0665], ["C", "2i", 0.2571, 0.4515, 0.9392], ["C", "2i", 0.259, 0.6827, 0.5145], ["C", "2i", 0.2755, 0.4883, 0.07], ["C", "2i", 0.2864, 0.8709, 0.668], ["C", "2i", 0.3098, 0.9826, 0.1622], ["C", "2i", 0.437, 0.665, 0.4359], ["C", "2i", 0.4643, 0.8535, 0.5919], ["C", "2i", 0.4622, 0.2496, 0.5232], ["H", "2i", 0.028, 0.8578, 0.1099], ["H", "2i", 0.0637, 0.2809, 0.3217], ["H", "2i", 0.1362, 0.5319, 0.7697], ["H", "2i", 0.1793, 0.6149, 0.4854], ["H", "2i", 0.2108, 0.6625, 0.2327], ["H", "2i", 0.2291, 0.9515, 0.7575], ["H", "2i", 0.3169, 0.3365, 0.8933], ["H", "2i", 0.3542, 0.8645, 0.1226], ["H", "2i", 0.4328, 0.0167, 0.1597], ["H", "2i", 0.4531, 0.0812, 0.3802], ["H", "2i", 0.4971, 0.5837, 0.3469], ["O", "2i", 0.2631, 0.0709, 0.9398], ["N", "2i", 0.0421, 0.1797, 0.1383], ["S", "2i", 0.1549, 0.0074, 0.3329], ["Cl", "2i", 0.2373, 0.2719, 0.6161], ["Cl", "2i", 0.3999, 0.3499, 0.1609]], "relaxed_in": "r²SCAN+rVV10", "before_relaxation": {"source": "a measured one from the Crystallography Open Database", "space_group": "P-1", "cell": {"a": 8.019, "b": 9.562, "c": 9.984, "alpha": 88.94, "beta": 76.25, "gamma": 71.59}, "sites": [["C", "2i", 0.0111, 0.19, 0.2896], ["C", "2i", 0.0681, 0.711, 0.9309], ["C", "2i", 0.0915, 0.7464, 0.0582], ["C", "2i", 0.1497, 0.5677, 0.8731], ["C", "2i", 0.182, 0.7865, 0.6325], ["C", "2i", 0.1911, 0.6382, 0.128], ["C", "2i", 0.2044, 0.0808, 0.0678], ["C", "2i", 0.251, 0.4594, 0.9424], ["C", "2i", 0.2584, 0.6872, 0.5181], ["C", "2i", 0.2694, 0.496, 0.07], ["C", "2i", 0.2816, 0.8682, 0.6693], ["C", "2i", 0.3086, 0.9879, 0.1635], ["C", "2i", 0.4333, 0.6688, 0.4403], ["C", "2i", 0.4561, 0.8499, 0.5935], ["C", "2i", 0.4706, 0.25, 0.5202], ["H", "2i", 0.0401, 0.8429, 0.0964], ["H", "2i", 0.0509, 0.27, 0.3162], ["H", "2i", 0.1364, 0.5441, 0.7872], ["H", "2i", 0.192, 0.6323, 0.4932], ["H", "2i", 0.2053, 0.6614, 0.2139], ["H", "2i", 0.2306, 0.9355, 0.7455], ["H", "2i", 0.306, 0.3634, 0.9034], ["H", "2i", 0.3527, 0.8847, 0.1311], ["H", "2i", 0.4116, 0.0189, 0.1671], ["H", "2i", 0.4767, 0.096, 0.3816], ["H", "2i", 0.4841, 0.6029, 0.3631], ["O", "2i", 0.2618, 0.0707, 0.9434], ["N", "2i", 0.0414, 0.1785, 0.1382], ["S", "2i", 0.156, 0.0133, 0.3312], ["Cl", "2i", 0.2499, 0.2731, 0.6139], ["Cl", "2i", 0.3908, 0.3599, 0.1612]]}}, "measured": ["Measured at 298 K: a = 8.019 Å, b = 9.562 Å, c = 9.984 Å, α = 88.94°, β = 76.25° and γ = 71.59° (Yennawar et al., Acta Crystallographica E, 2015; COD 2019862). The relaxed volume is 6.1% smaller. In the measured cell, the relaxed fractional coordinates put every atom but H within 0.11 Å of its measured place, and every H within 0.28 Å. A measured place of H is often rough, above all where it was found with X-rays, which hardly see H and put it too near the atom that it is bonded to."], "notes_on_the_results": {"notes": ["DFT reaches this structure both by itself and after a learned potential has taken the relaxation's first steps. No distortion of lower symmetry was looked for, except any that an order of spins or orbitals brings, so the crystal may be unstable against one.", "Its volume ends 6% smaller than in the measured structure from which it began. The calculation leaves out thermal and zero-point expansion.", "The strongest bonds, judged by their lengths, form separate C₁₅H₁₁ONSCl₂ groups, and the shortest contact between those is H–O at 2.23 Å. Between atoms other than H it is C–O at 3.15 Å.", "No moments survive from a start with parallel spins.", "The band gap is indirect, from the zone-boundary point k = (0.5, 0, 0) to a point near k = (0.31, 0.5, 0.05). The least direct gap lies at a point near k = (0.4, −0.33, 0). Here k is in the reciprocal axes of the conventional cell."]}, "run_times": {"relaxation_and_ground_state": ["The learned potential PET-MAD, first guess at the structure, which DFT may not use (62 atoms): 36 s on 4 vCPUs (Intel Xeon).", "r²SCAN+rVV10 single point, 2 runs (62 atoms, 18 k-points, spin-polarised): 14 to 23 s each on 16 vCPUs.", "r²SCAN+rVV10 relaxation, 3 runs (62 atoms): from 16 s (60 k-points, 2 steps) to 36 s (18 k-points, 13 steps) on 16 vCPUs, summing to 72 s.", "r²SCAN+rVV10 single point with band energies, 3 runs (62 atoms, 18 k-points): from 13 s (bands at 15 k-points) to 39 s (bands at 88 k-points) on 16 vCPUs, summing to 81 s.", "Together these used 53 vCPU-minutes."]}}